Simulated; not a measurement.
{"formula": "Hg2Cd2ZnTe5", "space_group": "I-4m2", "property": "pair of antisites", "of": {"defect": "Cd and Zn on each other's sites", "charge": 0}, "method": {"name": "r²SCAN+rVV10 supercell, relaxed in a fixed cell", "program": "dft", "known_error": "It wasn't checked against measurement; in our tests larger cells changed it by up to 0.52 eV, and may change it by more where the two atoms aren't neighbours or leave their sites."}, "notes": ["Two nearby atoms of unlike elements, from among Cd, Hg, Te and Zn, were exchanged in a supercell of 60 atoms that repeats every 10.1 Å, and all atoms were relaxed in the fixed cell.", "Only the neutral defect was calculated, though in a crystal with a gap a charged one may cost less.", "An element's sites are numbered in the order in which the structure lists them.", "The values leave out spin–orbit coupling.", "The remaining notes are on the crystal's structure and ground state.", "The ground state's two gaps alone don't show whether spin–orbit coupling has inverted the bands.", "With spin–orbit coupling a gap in r²SCAN+rVV10 is usually too narrow, unless the bands are inverted, so it needn't be nearer the real one than the gap without."], "caution": "The crystal's structure or ground state is in some doubt; see the notes after the results.", "structure": {"cell": {"a": 4.536, "c": 32.356}, "sites": [["Hg", "4e", 0, 0, 0.1985], ["Cd", "4e", 0, 0, 0.4046], ["Zn", "2a", 0, 0, 0], ["Te", "2c", 0, 0.5, 0.25], ["Te", "4f", 0, 0.5, 0.0438], ["Te", "4f", 0, 0.5, 0.6467]], "relaxed_in": "r²SCAN+rVV10", "starting_structure": "a calculated one, made by putting other elements into a structure from the Materials Project or the Crystallography Open Database and relaxing it with the learned potential PET-OMat"}, "values": {"energy_to_exchange_two_nearby_atoms_eV": -0.1}, "ground_state": {"method": "r²SCAN+rVV10", "program": "dft", "energy_above_hull_meV_per_atom": 11, "magnetic_order": "none"}, "notes_on_the_results": {"notes": ["The cheapest pair that stays exchanged is Cd–Zn (4.45 Å), whose exchange takes −0.10 eV. Since that is below zero, the crystal is lower with some atoms exchanged than in this order.", "The mean distance to the atoms that were nearest to each site goes from 2.81 to 2.65 Å with Zn on Cd's site (4 Te) and from 2.67 to 2.83 Å with Cd on Zn's site (4 Te).", "The crystal's gap in r²SCAN+rVV10 is 0.46 eV, and the swap leaves no level deep in it, and no free electrons or holes.", "A learned potential (PET-OMat) gave DFT its first guesses, and found no other low minimum by pushing the atoms around this pair, leaving aside any in which it goes back. Also relaxed: Hg–Zn (6.42 Å), 0.02 eV higher; Cd–Hg (4.63 Å), 0.10 eV higher; Te2–Zn (5.27 Å), 5.38 eV higher. Te2–Zn (2.67 Å) doesn't count, since on relaxing one of the two atoms goes back to its own site. Further pairs were relaxed only with that potential, which puts Hg–Te1 (2.81 Å), Hg–Te3 (2.82 Å), Cd–Te3 (2.81 Å) and 4 more higher, though it can misrank them.", "The remaining notes are on the crystal's structure and ground state.", "In r²SCAN+rVV10, a gap as narrow as this crystal's is often half the real one, or less."]}, "run_times": {"this_property": ["The learned potential PET-OMat, relaxations of a supercell with an antisite pair, 2 runs (60 atoms): 59 s (1 defect position) and 84 s (11 defect positions) on 16 vCPUs (AMD EPYC).", "r²SCAN+rVV10 relaxation in a fixed cell, 8 runs (60 atoms, 6 k-points): from 38 s (2 steps) to 3.9 min (20 steps) on 16 vCPUs (AMD EPYC), summing to 14 min.", "r²SCAN+rVV10 single point, 17 runs (60 atoms): from 53 s (6 k-points, spin-polarised) to 2.3 min (24 k-points) on 16 vCPUs (AMD EPYC), summing to 26 min.", "r²SCAN+rVV10 single point (10 atoms, 144 k-points): 3 s on one H100 GPU.", "r²SCAN+rVV10 single point (10 atoms, 36 k-points): 31 s on 4 vCPUs (AMD EPYC 7R43).", "Together these used 12 vCPU-hours and 3 s of an H100.", "Its runs, timed or not, include those on the perfect crystal."]}}